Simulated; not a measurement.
{"formula": "Cu3Ir3S8", "space_group": "R-3m", "property": "relaxed structure and formation energy", "method": {"name": "r²SCAN", "program": "dft", "known_error": "On compounds other than oxides and halides in our tests, it missed measured formation enthalpies by 0.06 eV per atom and volumes by 1.6% on average. Its competing phases and elements may have used any of our builds. Put on one zero, their energies agreed within 0.13 meV per atom in nine of ten, but about one magnetic run in fifty ended in another state."}, "notes": ["A learned potential took the relaxation's first steps, and DFT finished it. No distortion of lower symmetry was looked for, except any that an order of spins or orbitals brings, so the crystal may be unstable against one.", "The values with spin–orbit coupling rest on a further run, with no atom moved. All the others leave it out.", "The hull is built from a list of measured and predicted phases of these elements, in the same method. Most of those were relaxed by a learned potential and then loosely by DFT, which in a few left the potential's cell as it was.", "In our tests the cohesive energies of 22 transition metals missed by 0.4 eV per atom on average, and a compound carries its elements' errors in proportion.", "The states at the Fermi level are averaged over about 0.1 eV.", "A label such as Cu1 counts that element's sites, in the structure's order.", "The formation energy is relative to fcc Cu, fcc Ir and orthorhombic S₈.", "Our list of phases has no other structure of this formula, so none was compared."], "values": {"formation_energy_eV_per_atom": -0.417, "energy_above_hull_meV_per_atom": 44, "cohesive_energy_eV_per_atom": 4.47, "band_gap_eV": 0.0, "states_at_fermi_level_per_eV_per_atom": 0.62, "unenhanced_sommerfeld_coefficient_mJ_per_K2_per_mol_of_atoms": 1.46, "density_g_per_cm3": 7.16, "volume_Å3_per_atom": 16.97, "magnetic_order": "none", "formation_energy_with_spin_orbit_eV_per_atom": -0.422, "band_gap_with_spin_orbit_eV": 0.0, "states_at_fermi_level_with_spin_orbit_per_eV_per_atom": 0.66, "dimensions_of_bonding": 3, "is_polar": false, "nearest_neighbours_Å": {"Cu–S": 2.28, "Ir–S": 2.36}, "neighbours": {"Cu1": "6 S at 2.39 Å [CuS₆ octahedron, angles 86 to 94°]", "Cu2": "4 S (3 at 2.28 and 1 at 2.32 Å) [CuS₄ tetrahedron]", "Ir": "6 S (4 at 2.36 and 2 at 2.37 Å) [IrS₆ octahedron, angles 84 to 96°]", "S1": "1 Cu at 2.32 Å and 3 Ir at 2.37 Å", "S2": "2 Cu at 2.28 and 2.39 Å and 2 Ir at 2.36 Å"}, "shortest_distances_of_other_pairs_Å": {"Cu–Ir": 3.45, "Ir–Ir": 3.5}, "lowest_mixture_of_other_formulas": [{"formula": "CuIrS3", "space_group": "Cmc2_1", "share_of_atoms": 0.536, "formation_energy_eV_per_atom": -0.469, "structure_is_from": "our own calculations"}, {"formula": "CuIr2S4", "space_group": "Fd-3m", "share_of_atoms": 0.375, "formation_energy_eV_per_atom": -0.495, "structure_is_from": "the Materials Project"}, {"formula": "Cu3S2", "space_group": "P-42_1m", "share_of_atoms": 0.089, "formation_energy_eV_per_atom": -0.267, "structure_is_by_analogy": true}], "energy_above_that_mixture_meV_per_atom": 44}, "structure": {"cell": {"a": 7.003, "c": 16.779}, "sites": [["Cu", "3a", 0, 0, 0], ["Cu", "6c", 0, 0, 0.3786], ["Ir", "9d", 0.5, 0, 0.5], ["S", "6c", 0, 0, 0.2404], ["S", "18h", 0.1551, 0.8449, 0.0878]], "relaxed_in": "r²SCAN", "before_relaxation": {"source": "a calculated one from the Alexandria database", "space_group": "R-3m", "cell": {"a": 7.067, "c": 16.853}, "sites": [["Cu", "3a", 0, 0, 0], ["Cu", "6c", 0, 0, 0.3793], ["Ir", "9d", 0.5, 0, 0.5], ["S", "6c", 0, 0, 0.2399], ["S", "18h", 0.1546, 0.8454, 0.0882]]}}, "notes_on_the_results": {"notes": ["Through its 6 S, Cu1 shares edges with 6 Ir, and corners with 6 Cu (Cu–S–Cu 124°). Through its 4 S, Cu2 shares corners with 3 Cu (Cu–S–Cu 124°) and 9 Ir. Through its 6 S, Ir shares edges with 2 Cu and 4 Ir, and corners with 6 Cu.", "The relaxed crystal is itself among the listed phases, one from Alexandria.", "No lower state came from starting with parallel or opposed spins."]}, "run_times": {"relaxation_and_ground_state": ["The learned potential PET-MAD, first guess at the structure, which DFT may not use (14 atoms): 10 s on 4 vCPUs (Intel Xeon).", "r²SCAN single point, 8 runs (14 atoms): from 10 s (5×5×5 k-mesh, light settings) to 20 s (7×7×7 k-mesh) on 4 vCPUs (AMD EPYC), summing to 2.0 min.", "r²SCAN single point, 3 runs (28 atoms, spin-polarised, light settings): from 21 s (98 k-points) to 50 s (108 k-points) on 16 vCPUs (AMD EPYC), summing to 1.8 min.", "r²SCAN relaxation (14 atoms, 196 k-points, 5 steps): 9 s on 16 vCPUs (AMD EPYC).", "r²SCAN single point with band energies (14 atoms, 6×6×6 k-mesh, bands at 111 k-points): 12 s on 16 vCPUs (AMD EPYC).", "r²SCAN single point with density of states (14 atoms, 80 k-points, 640-point k-mesh for the density of states): 8 s on 16 vCPUs (AMD EPYC).", "r²SCAN+SOC single point with density of states (14 atoms, 80 k-points, 640-point k-mesh for the density of states): 1.7 min on 16 vCPUs (AMD EPYC).", "Together these used 72 vCPU-minutes."]}}